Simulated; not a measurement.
{"formula": "AgBiSBr2", "space_group": "Cmcm", "property": "relaxed structure and formation energy", "method": {"name": "r²SCAN+rVV10", "program": "dft"}, "notes": ["A learned potential took the relaxation's first steps, and DFT finished it. No distortion of lower symmetry was looked for, except any that an order of spins or orbitals brings, so the crystal may be unstable against one.", "The values with spin–orbit coupling rest on a further run, with no atom moved. All the others leave it out. In our tests on four compounds of Pb, formation energies lay 0.12 eV per atom below measured enthalpies on average without the coupling, and 0.03 below with it.", "The hull is built from a list of measured and predicted phases of these elements, in the same method. Most of those were relaxed by a learned potential and then loosely by DFT, which in a few left the potential's cell as it was.", "In our tests the cohesive energies of 22 transition metals missed by 0.4 eV per atom on average, and a compound carries its elements' errors in proportion.", "Without spin–orbit coupling, which lowers free atoms of Tl, Pb, Bi and Po, the cohesive energy is too high.", "Our list of phases has no other structure of this formula, so none was compared.", "Its two gaps alone don't show whether spin–orbit coupling has inverted the bands.", "r²SCAN+rVV10 puts Cu's and Ag's filled d levels too high, so such a compound's gap is typically 1 to 2 eV too narrow, and can close.", "With spin–orbit coupling a gap in r²SCAN+rVV10 is usually too narrow, unless the bands are inverted, so it needn't be nearer the real one than the gap without."], "structure": {"cell": {"a": 4.048, "b": 13.956, "c": 9.139}, "sites": [["Ag", "4a", 0, 0, 0], ["Bi", "4c", 0, 0.2979, 0.25], ["S", "4c", 0, 0.923, 0.25], ["Br", "8f", 0, 0.3492, 0.5641]], "relaxed_in": "r²SCAN+rVV10", "before_relaxation": {"source": "a calculated one, made by putting other elements into a structure from the Materials Project or the Crystallography Open Database and relaxing it with the learned potential PET-OMat", "space_group": "Cmcm", "cell": {"a": 4.144, "b": 14.312, "c": 9.141}, "sites": [["Ag", "4a", 0, 0, 0], ["Bi", "4c", 0, 0.301, 0.25], ["S", "4c", 0, 0.9229, 0.25], ["Br", "8f", 0, 0.3483, 0.5635]]}}, "values": {"formation_energy_eV_per_atom": -0.57, "energy_above_hull_meV_per_atom": 0, "cohesive_energy_eV_per_atom": 2.92, "band_gap_eV": 0.77, "gap_is_direct": true, "least_direct_gap_eV": 0.77, "density_g_per_cm3": 6.54, "volume_Å3_per_atom": 25.81, "magnetic_order": "none", "formation_energy_with_spin_orbit_eV_per_atom": -0.506, "band_gap_with_spin_orbit_eV": 0.45, "least_direct_gap_with_spin_orbit_eV": 0.45, "dimensions_of_bonding": 3, "is_polar": false, "nearest_neighbours_Å": {"Ag–S": 2.52, "Bi–S": 2.67, "Bi–Br": 2.96}, "neighbours": {"Ag": "2 S at 2.52 Å (180° apart) and 4 Br at 2.98 Å [AgS₂Br₄ octahedron, angles 83 to 97°]", "Bi": "2 S at 2.67 Å (98° apart) and 6 Br (2 at 2.96 and 4 at 3.35 Å)", "S": "2 Ag at 2.52 Å and 2 Bi at 2.67 Å", "Br": "3 Bi (1 at 2.96 and 2 at 3.35 Å) and 2 Ag at 2.98 Å"}, "lowest_mixture_of_other_formulas": [{"formula": "BiSBr", "space_group": "Pnma", "share_of_atoms": 0.6, "formation_energy_eV_per_atom": -0.655, "structure_is_from": "the Materials Project"}, {"formula": "AgBr", "space_group": "Fm-3m", "share_of_atoms": 0.4, "formation_energy_eV_per_atom": -0.436, "structure_is_from": "the Materials Project"}], "energy_above_that_mixture_meV_per_atom": -3}, "notes_on_the_results": {"notes": ["Through its 2 S and 4 Br, Ag shares edges with 2 Ag and 6 Bi, and corners with 2 Ag (Ag–S–Ag 130°) and 4 Bi. Through its 2 S and 6 Br, Bi shares faces with 2 Bi, edges with 6 Ag and 4 Bi, and corners with 4 Ag.", "The formation energy is relative to fcc Ag, rhombohedral Bi, orthorhombic S₈ and solid Br₂.", "The relaxed crystal is itself among the listed phases, one from OQMD.", "No lower state came from starting with parallel or opposed spins.", "The band gap is direct, at the zone-boundary point k = (0, 1, 0). Here k is in the reciprocal axes of the conventional cell."], "on_the_method": {"known_error": "On compounds with a large volume per atom in our tests, it missed measured formation enthalpies by 0.06 eV per atom and volumes by 1.7% on average. Its competing phases and elements may have used any of our builds. Put on one zero, their energies agreed within 0.13 meV per atom in nine of ten, but about one magnetic run in fifty ended in another state."}}, "run_times": {"relaxation_and_ground_state": ["The learned potential PET-MAD, first guess at the structure, which DFT may not use (10 atoms): 10 s on 4 vCPUs (Intel Xeon).", "r²SCAN+rVV10 single point, 5 runs (10 atoms): from 6 s (48 k-points, light settings) to 10 s (48 k-points, spin-polarised, light settings) on 4 vCPUs, summing to 41 s.", "r²SCAN+rVV10 relaxation, 2 runs (10 atoms): 18 s (144 k-points, 2 steps) and 47 s (80 k-points, 8 steps) on 4 vCPUs (Intel Xeon).", "r²SCAN+rVV10 single point with band energies, 3 runs (10 atoms, 96 k-points): from 18 s (bands at 7 k-points) to 28 s (bands at 118 k-points) on 4 vCPUs (Intel Xeon), summing to 67 s.", "r²SCAN+rVV10+SOC single point with band energies (10 atoms, 48 k-points, bands at 12 k-points): 15 s on 4 vCPUs (AMD EPYC 9R45).", "r²SCAN+rVV10+SOC single point with band energies (10 atoms, 48 k-points, with a search for the band edges over many further k-points): 11 s on 16 vCPUs (AMD EPYC).", "Together these used 16 vCPU-minutes."]}}